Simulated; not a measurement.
{"formula": "CrCl2", "space_group": "P2_1/c", "property": "band gap", "method": {"name": "HSE06, without phonons or spin–orbit coupling", "program": "dft", "known_error": "In our tests on 44 magnetic insulators of 3d metals, HSE06 missed the measured gap, mostly an edge of absorption, by 0.7 eV on average, and was usually too wide."}, "notes": ["Whether the gap is direct is judged in the zone of the magnetic cell, which is twice as large as the crystal's primitive cell and folds its bands.", "Excitations within a partly filled d shell can absorb light far below this gap.", "The remaining notes are on the crystal's structure and ground state.", "r²SCAN+U can choose the wrong magnetic order, or give one to a crystal that really has none.", "With a U, an order of the d orbitals can distort a crystal far more than it really does."], "caution": "The crystal's structure or ground state is in some doubt; see the notes after the results.", "values": {"band_gap_eV": 3.53, "gap_type": "indirect", "least_direct_gap_eV": 3.63, "sizes_of_the_largest_moments_within_atomic_spheres_μB": {"Cr": 3.45}}, "measured": ["Measured on CrCl2 (distorted rutile, Pnnm): ordered moment 3.86 μB (for Cr)."], "structure": {"cell": {"a": 3.472, "b": 6.046, "c": 7.521, "beta": 116.86}, "sites": [["Cr", "2a", 0, 0, 0], ["Cl", "4e", 0.3632, 0.2235, 0.8607]], "relaxed_in": "r²SCAN+U (U = 1 eV on Cr)", "starting_structure": "a calculated one from the Open Quantum Materials Database"}, "ground_state": {"method": "r²SCAN+U", "program": "dft", "energy_above_hull_meV_per_atom": 0, "band_gap_eV": 1.9, "magnetic_order": "antiferromagnetic"}, "notes_on_the_results": {"notes": ["The remaining notes are on the crystal's structure and ground state.", "The crystal's relaxation began in space group P4_2/mnm with 6 atoms in the primitive cell, and didn't keep that symmetry.", "The lowest calculated mixture of competing phases rests on the fitted energy of Cr, with which that metal's compounds are usually off by 0.1 eV for each of its atoms, and seldom by over 0.3. Alloys and other metal-rich compounds of Cr are left out in r²SCAN+U, and one of them might lower the mixture."]}, "run_times": {"this_property": ["HSE06 single point with band energies (12 atoms, 30 k-points, bands at 8 k-points, spin-polarised): 39 s on 16 vCPUs (Intel Xeon)."]}}